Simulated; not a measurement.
{"formula": "Pb5ZrTi4O15", "space_group": "Cmm2", "property": "Raman spectrum", "method": {"name": "harmonic modes at Γ, from force constants, Born charges and Raman tensors by perturbation theory in r²SCAN, with Placzek's formula for a powder's areas at 532 nm and 300 K, off resonance", "program": "The DFT code, with our own scripts for the modes, their symmetries and their areas", "known_error": "In our tests on 40 insulators, half of 110 measured Raman lines were met within 1.4%, and nine in ten within 7%; the line of largest area was the one that is measured strongest in 8 of 10 crystals (whose spectra we took from memory), and no efficiency was set against a measured one."}, "notes": ["Strongest means of largest area. Widths aren't calculated, and a narrow line may stand taller.", "Only a few kinds of bond are examined in naming a mode's motion, so it may also stretch others.", "The vibrations are calculated without spin–orbit coupling, which can shift them with such heavy atoms.", "Stability away from Γ wasn't calculated.", "The remaining notes are on the crystal's structure and ground state.", "The gap in r²SCAN is typically 20 to 30% too narrow, by our tests."], "caution": "Some of these results are doubtful; see the notes after them.", "values": {"lines_allowed_by_symmetry": 72, "strongest_line_cm-1": 164, "strongest_line_percent_of_area": 15, "strongest_line_efficiency_1e-9_per_cm_per_sr": 560, "total_efficiency_1e-9_per_cm_per_sr": 3900, "lines": [{"frequency_cm-1": 43, "symmetry": "B1", "area_percent_of_strongest": null, "kinetic_energy_and_motion": "Pb 91%"}, {"frequency_cm-1": 49, "symmetry": "A2", "area_percent_of_strongest": null, "kinetic_energy_and_motion": "Pb 95%"}, {"frequency_cm-1": 58, "symmetry": "B2", "area_percent_of_strongest": 3, "kinetic_energy_and_motion": "Pb 89%"}, {"frequency_cm-1": 58, "symmetry": "B1", "area_percent_of_strongest": "<1", "kinetic_energy_and_motion": "Pb 92%"}, {"frequency_cm-1": 60, "symmetry": "A1", "area_percent_of_strongest": "<1", "kinetic_energy_and_motion": "Pb 85%"}, {"frequency_cm-1": 64, "symmetry": "B2", "area_percent_of_strongest": 5, "kinetic_energy_and_motion": "Pb 91%"}, {"frequency_cm-1": 65, "symmetry": "A2", "area_percent_of_strongest": "<1", "kinetic_energy_and_motion": "Pb 96%"}, {"frequency_cm-1": 73, "symmetry": "A1", "area_percent_of_strongest": "<1", "kinetic_energy_and_motion": "Pb 97%"}, {"frequency_cm-1": 75, "symmetry": "B2", "area_percent_of_strongest": 21, "kinetic_energy_and_motion": "Pb 87%"}, {"frequency_cm-1": 77, "symmetry": "B1", "area_percent_of_strongest": 16, "kinetic_energy_and_motion": "O 46%, Pb 31%"}, {"frequency_cm-1": 77, "symmetry": "A1", "area_percent_of_strongest": "<1", "kinetic_energy_and_motion": "Pb 98%"}, {"frequency_cm-1": 79, "symmetry": "B2", "area_percent_of_strongest": 12, "kinetic_energy_and_motion": "Pb 94%"}, {"frequency_cm-1": 82, "symmetry": "A1", "area_percent_of_strongest": 2, "kinetic_energy_and_motion": "Pb 98%"}, {"frequency_cm-1": 87, "symmetry": "B2", "area_percent_of_strongest": 19, "kinetic_energy_and_motion": "Pb 50%, O 31%"}, {"frequency_cm-1": 115, "symmetry": "B1", "area_percent_of_strongest": 11, "kinetic_energy_and_motion": "O 74%"}, {"frequency_cm-1": 117, "symmetry": "A2", "area_percent_of_strongest": "<1", "kinetic_energy_and_motion": "O 87%"}, {"frequency_cm-1": 132, "symmetry": "A2", "area_percent_of_strongest": "<1", "kinetic_energy_and_motion": "O 90%"}, {"frequency_cm-1": 143, "symmetry": "B1", "area_percent_of_strongest": "<1", "kinetic_energy_and_motion": "O 94%"}, {"frequency_cm-1": 147, "symmetry": "A1", "area_percent_of_strongest": 5, "kinetic_energy_and_motion": "Zr 44%, O 27%, Ti 16%"}, {"frequency_cm-1": 151, "symmetry": "B2", "area_percent_of_strongest": "<1", "kinetic_energy_and_motion": "O 46%, Ti 41%"}, {"frequency_cm-1": 164, "symmetry": "A1", "area_percent_of_strongest": 100, "kinetic_energy_and_motion": "O 40%, Ti 29%, Pb 29%"}, {"frequency_cm-1": 190, "symmetry": "A1", "area_percent_of_strongest": 14, "kinetic_energy_and_motion": "O 61%, Ti 24%"}, {"frequency_cm-1": 194, "symmetry": "A2", "area_percent_of_strongest": "<1", "kinetic_energy_and_motion": "O 96%"}, {"frequency_cm-1": 196, "symmetry": "B1", "area_percent_of_strongest": "<1", "kinetic_energy_and_motion": "O 92%"}, {"frequency_cm-1": 199, "symmetry": "B2", "area_percent_of_strongest": 9, "kinetic_energy_and_motion": "O 39%, Zr 36%, Ti 18%"}, {"frequency_cm-1": 210, "symmetry": "B2", "area_percent_of_strongest": "<1", "kinetic_energy_and_motion": "O 85%"}, {"frequency_cm-1": 211, "symmetry": "A1", "area_percent_of_strongest": 2, "kinetic_energy_and_motion": "O 64%, Ti 23%"}, {"frequency_cm-1": 214, "symmetry": "A1", "area_percent_of_strongest": 3, "kinetic_energy_and_motion": "O 50%, Ti 42%"}, {"frequency_cm-1": 227, "symmetry": "B1", "area_percent_of_strongest": 42, "kinetic_energy_and_motion": "O 46%, Zr 27%, Ti 24%"}, {"frequency_cm-1": 231, "symmetry": "B2", "area_percent_of_strongest": 21, "kinetic_energy_and_motion": "O 50%, Ti 50%"}, {"frequency_cm-1": 237, "symmetry": "B2", "area_percent_of_strongest": 34, "kinetic_energy_and_motion": "O 48%, Ti 41%"}, {"frequency_cm-1": 240, "symmetry": "B1", "area_percent_of_strongest": 9, "kinetic_energy_and_motion": "O 91%"}, {"frequency_cm-1": 258, "symmetry": "A2", "area_percent_of_strongest": 1, "kinetic_energy_and_motion": "O 92%"}, {"frequency_cm-1": 259, "symmetry": "B1", "area_percent_of_strongest": 3, "kinetic_energy_and_motion": "O 63%, Ti 21%"}, {"frequency_cm-1": 267, "symmetry": "B2", "area_percent_of_strongest": 15, "kinetic_energy_and_motion": "O 94%"}, {"frequency_cm-1": 272, "symmetry": "A2", "area_percent_of_strongest": 9, "kinetic_energy_and_motion": "O 81%, Ti 18%"}, {"frequency_cm-1": 275, "symmetry": "B1", "area_percent_of_strongest": 6, "kinetic_energy_and_motion": "O 87%"}, {"frequency_cm-1": 285, "symmetry": "A2", "area_percent_of_strongest": 62, "kinetic_energy_and_motion": "O 91%"}, {"frequency_cm-1": 287, "symmetry": "B1", "area_percent_of_strongest": 21, "kinetic_energy_and_motion": "O 86%"}, {"frequency_cm-1": 295, "symmetry": "A1", "area_percent_of_strongest": 5, "kinetic_energy_and_motion": "O 87%"}, {"frequency_cm-1": 297, "symmetry": "B2", "area_percent_of_strongest": 13, "kinetic_energy_and_motion": "O 80%, Ti 18%"}, {"frequency_cm-1": 303, "symmetry": "A2", "area_percent_of_strongest": 6, "kinetic_energy_and_motion": "O 88%"}, {"frequency_cm-1": 307, "symmetry": "B1", "area_percent_of_strongest": 8, "kinetic_energy_and_motion": "O 78%"}, {"frequency_cm-1": 307, "symmetry": "A1", "area_percent_of_strongest": 3, "kinetic_energy_and_motion": "O 80%, Ti 17%"}, {"frequency_cm-1": 320, "symmetry": "B2", "area_percent_of_strongest": "<1", "kinetic_energy_and_motion": "O 75%, Ti 22%"}, {"frequency_cm-1": 322, "symmetry": "A2", "area_percent_of_strongest": 2, "kinetic_energy_and_motion": "O 53%, Ti 46%"}, {"frequency_cm-1": 347, "symmetry": "A1", "area_percent_of_strongest": 3, "kinetic_energy_and_motion": "O 66%, Ti 31%"}, {"frequency_cm-1": 367, "symmetry": "B2", "area_percent_of_strongest": 3, "kinetic_energy_and_motion": "Ti 53%, O 34%"}, {"frequency_cm-1": 374, "symmetry": "B1", "area_percent_of_strongest": 2, "kinetic_energy_and_motion": "Ti 67%, O 21%"}, {"frequency_cm-1": 375, "symmetry": "B2", "area_percent_of_strongest": 1, "kinetic_energy_and_motion": "O 63%, Ti 31%"}, {"frequency_cm-1": 384, "symmetry": "A1", "area_percent_of_strongest": 1, "kinetic_energy_and_motion": "Ti 63%, O 35%"}, {"frequency_cm-1": 388, "symmetry": "A1", "area_percent_of_strongest": 2, "kinetic_energy_and_motion": "O 63%, Ti 36%"}, {"frequency_cm-1": 396, "symmetry": "A2", "area_percent_of_strongest": "<1", "kinetic_energy_and_motion": "Ti 78%, O 19%"}, {"frequency_cm-1": 432, "symmetry": "B1", "area_percent_of_strongest": "<1", "kinetic_energy_and_motion": "O 100%; stretches Ti–O"}, {"frequency_cm-1": 454, "symmetry": "B2", "area_percent_of_strongest": 2, "kinetic_energy_and_motion": "O 86%"}, {"frequency_cm-1": 458, "symmetry": "A1", "area_percent_of_strongest": "<1", "kinetic_energy_and_motion": "O 81%, Ti 18%"}, {"frequency_cm-1": 462, "symmetry": "A2", "area_percent_of_strongest": "<1", "kinetic_energy_and_motion": "O 100%; stretches Ti–O"}, {"frequency_cm-1": 472, "symmetry": "A1", "area_percent_of_strongest": "<1", "kinetic_energy_and_motion": "O 89%"}, {"frequency_cm-1": 479, "symmetry": "B2", "area_percent_of_strongest": "<1", "kinetic_energy_and_motion": "O 94%"}, {"frequency_cm-1": 489, "symmetry": "B1", "area_percent_of_strongest": 19, "kinetic_energy_and_motion": "O 99%; stretches Ti–O"}, {"frequency_cm-1": 509, "symmetry": "B2", "area_percent_of_strongest": 44, "kinetic_energy_and_motion": "O 97%; stretches Ti–O"}, {"frequency_cm-1": 519, "symmetry": "B1", "area_percent_of_strongest": 41, "kinetic_energy_and_motion": "O 97%; stretches Ti–O"}, {"frequency_cm-1": 526, "symmetry": "A2", "area_percent_of_strongest": "<1", "kinetic_energy_and_motion": "O 98%; stretches Ti–O"}, {"frequency_cm-1": 536, "symmetry": "A1", "area_percent_of_strongest": 18, "kinetic_energy_and_motion": "O 93%"}, {"frequency_cm-1": 671, "symmetry": "A1", "area_percent_of_strongest": 1, "kinetic_energy_and_motion": "O 81%, Ti 19%; stretches Ti–O"}, {"frequency_cm-1": 678, "symmetry": "B2", "area_percent_of_strongest": 2, "kinetic_energy_and_motion": "O 80%, Ti 19%; stretches Ti–O"}, {"frequency_cm-1": 691, "symmetry": "B2", "area_percent_of_strongest": 2, "kinetic_energy_and_motion": "O 79%, Ti 21%; stretches Ti–O"}, {"frequency_cm-1": 717, "symmetry": "A1", "area_percent_of_strongest": 19, "kinetic_energy_and_motion": "O 79%, Ti 21%; stretches Ti–O"}, {"frequency_cm-1": 735, "symmetry": "A1", "area_percent_of_strongest": 16, "kinetic_energy_and_motion": "O 84%, Ti 16%; stretches Ti–O"}, {"frequency_cm-1": 745, "symmetry": "B2", "area_percent_of_strongest": 4, "kinetic_energy_and_motion": "O 89%; stretches Ti–O"}, {"frequency_cm-1": 754, "symmetry": "B2", "area_percent_of_strongest": 6, "kinetic_energy_and_motion": "O 95%; stretches Ti–O"}, {"frequency_cm-1": 773, "symmetry": "A1", "area_percent_of_strongest": 16, "kinetic_energy_and_motion": "O 97%; stretches Ti–O"}], "optical_modes_by_where_symmetry_allows_them": {"Raman": "13A2", "Raman and infrared": "21A1 + 16B1 + 22B2"}, "mean_electronic_permittivity": 5.92}, "structure": {"cell": {"a": 5.526, "b": 27.645, "c": 4.381}, "sites": [["Pb", "2a", 0, 0, 0], ["Pb", "4e", 0, 0.2004, -0.0056], ["Pb", "4e", 0, 0.3974, 0.9962], ["Zr", "2b", 0, 0.5, 0.4433], ["Ti", "4e", 0, 0.1025, 0.4478], ["Ti", "4e", 0, 0.2991, 0.4461], ["O", "2b", 0, 0.5, 0.8924], ["O", "4c", 0.25, 0.25, 0.3507], ["O", "4e", 0, 0.103, 0.8459], ["O", "4e", 0, 0.2997, 0.8443], ["O", "8f", 0.2403, 0.0529, 0.3517], ["O", "8f", 0.2484, 0.3485, 0.3477]], "relaxed_in": "r²SCAN", "starting_structure": "a calculated one from the Materials Project"}, "ground_state": {"method": "r²SCAN", "program": "dft", "energy_above_hull_meV_per_atom": 10, "magnetic_order": "none"}, "notes_on_the_results": {"notes": ["Its lines under 50 cm⁻¹ aren't counted among the strongest, in the shares or in the efficiencies. They lie close to the laser's own line, and their areas go nearly as the inverse square of an unsure frequency. As calculated, and in percent of the strongest line above 50 cm⁻¹, those areas are 2 at 43 and under 1 at 49 cm⁻¹.", "In the vibration at 164 cm⁻¹, with the largest move of an atom taken as 0.1 Å, the first-order changes of length include −0.06 to +0.08 Å for Pb–O (2.47 to 2.93 Å long, and changing most at 2.49).", "For the three strongest lines above 50 cm⁻¹, the sites with at least 15% of the kinetic energy are: Ti2 (22%) in the A1 line at 164 cm⁻¹; O2 (48%), O6 (24%) and O5 (17%) in the A2 line at 285 cm⁻¹; O6 (40%), O5 (37%) and O2 (18%) in the B2 line at 509 cm⁻¹. An element's sites are numbered in the structure's order.", "Polar modes are given at their transverse frequencies, with only the Raman area that is scattered within about 15 cm⁻¹ of those. Their longitudinal and oblique waves scatter at other frequencies, up to 835 cm⁻¹, and are left out of the lines, the total and the shares."]}, "run_times": {"this_property": ["r²SCAN DFPT Γ-point phonons, permittivity and Born charges with their ground state (25 atoms, 30 k-points, further k-points of its own for the field's response): 2.4 min on 16 vCPUs (AMD EPYC).", "r²SCAN DFPT Γ-point phonons with their ground state (25 atoms, 100 k-points): 3.1 min on 16 vCPUs (AMD EPYC).", "r²SCAN DFPT Raman tensors and χ⁽²⁾ with their ground state (25 atoms, 12 k-points, 84-point k-mesh for the density and further k-points of its own for the field's response): 6.0 min on 16 vCPUs (Intel Xeon).", "Together these used 3.1 vCPU-hours."]}}